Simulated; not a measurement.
{"formula": "C4H8MnN2O6", "space_group": "C2/c", "property": "electronic permittivity and Born charges", "method": {"name": "HSE06 perturbation theory, with the ions held, on the structure from r²SCAN+U+rVV10 (U = 1.7 eV on Mn), in its magnetic order", "program": "dft", "known_error": "In our tests of HSE06 on 15 magnetic insulators, beside four in which it gave no value or didn't finish, the electronic permittivity was typically 6% from the measured one, and no crystal's mean error was much over 10%, except in two compounds of Eu, whose values were 20 and 51% too high, but no tested crystal was molecular or hydrogen-bonded."}, "notes": ["The indices and the reflectance, at normal incidence, hold well below the gap and above the vibrations, and the polarisability is by Clausius and Mossotti's relation. A single permittivity is a mean over directions, and the single index and the reflectance follow from the mean electronic permittivity. The principal indices are listed lowest first, and the birefringence is their spread.", "Tensors have x along a and y in the plane of a and b, and a Born tensor is that of the atom at its site's listed position, with a row for each direction of the field. An element's sites are numbered in the structure's order.", "The structure's stability wasn't tested in HSE06.", "The remaining notes are on the crystal's structure and ground state.", "In our tests on oxides of divalent Mn or Ni, the gap in r²SCAN with a U was mostly too narrow, by up to 1.8 eV.", "r²SCAN+U+rVV10 can choose the wrong magnetic order, or give one to a crystal that really has none."], "caution": "The crystal's structure or ground state is in some doubt; see the notes after the results.", "values": {"electronic_permittivity": 2.42, "refractive_index": 1.56, "principal_refractive_indices": [1.431, 1.596, 1.631], "birefringence": 0.2, "reflectance_below_the_gap": 0.047, "electronic_polarisability_Å3_per_formula_unit": 15.6, "electronic_permittivity_tensor": [[2.11, 0, 0.18], [0, 2.55, 0], [0.18, 0, 2.6]], "born_charges_e": [{"site": "N", "mean": -1.08, "tensor": [[-0.65, 0.16, -0.4], [0.01, -0.86, -0.13], [-0.38, 0.42, -1.73]]}, {"site": "H1", "mean": 0.15, "tensor": [[0.18, 0, 0.01], [0, 0.08, 0], [0, 0, 0.19]]}, {"site": "H2", "mean": 0.01, "tensor": [[0.13, 0, -0.02], [0, -0.21, 0], [-0.01, 0, 0.12]]}, {"site": "H3", "mean": 0.5, "tensor": [[0.33, -0.06, -0.06], [-0.11, 0.98, 0.05], [-0.08, -0.02, 0.21]]}, {"site": "H4", "mean": 0.61, "tensor": [[0.4, 0.16, 0.18], [0.13, 0.44, 0.45], [0.18, 0.44, 1.0]]}, {"site": "H5", "mean": 0.0, "tensor": [[0.13, 0.04, -0.03], [0.02, -0.01, 0.14], [-0.03, 0.15, -0.12]]}, {"site": "Mn", "mean": 2.49, "tensor": [[2.31, 0.18, 0.15], [-0.17, 2.54, -0.32], [0.01, 0.37, 2.63]]}, {"site": "C1", "mean": 1.11, "tensor": [[0.55, 0, 0.7], [0, 0.51, 0], [0.71, 0, 2.28]]}, {"site": "C2", "mean": 1.61, "tensor": [[1.77, 0, 1.51], [0, 1.26, 0], [1.31, 0, 1.8]]}, {"site": "C3", "mean": 1.65, "tensor": [[0.34, 0.39, -0.12], [0.15, 2.64, -0.98], [0.08, -0.87, 1.97]]}, {"site": "O1", "mean": -1.45, "tensor": [[-1.6, 0.33, -0.94], [-0.01, -1.32, 0.16], [-0.85, 0.37, -1.43]]}, {"site": "O2", "mean": -1.4, "tensor": [[-0.76, 0.27, 0.17], [0.2, -1.56, -1.02], [0.04, -0.52, -1.88]]}, {"site": "O3", "mean": -1.52, "tensor": [[-0.65, -0.38, 0.02], [-0.24, -2.39, 0.24], [0.03, 0.67, -1.53]]}]}, "structure": {"cell": {"a": 12.72, "b": 8.755, "c": 8.089, "beta": 115}, "sites": [["N", "8f", 0.0704, 0.2085, 0.3978], ["H", "4e", 0, 0.4031, 0.25], ["H", "4e", 0, 0.6897, 0.25], ["H", "8f", 0.076, 0.0917, 0.3972], ["H", "8f", 0.1215, 0.2693, 0.512], ["H", "8f", 0.2476, 0.0671, 0.6738], ["Mn", "4c", 0.25, 0.25, 0], ["C", "4e", 0, 0.279, 0.25], ["C", "4e", 0, 0.8156, 0.25], ["C", "8f", 0.2092, 0.4928, 0.7062], ["O", "8f", 0.09, 0.1176, 0.86], ["O", "8f", 0.1639, 0.4461, 0.0517], ["O", "8f", 0.2078, 0.3513, 0.7343]], "relaxed_in": "r²SCAN+U+rVV10 (U = 1.7 eV on Mn)", "starting_structure": "a measured one from the Crystallography Open Database"}, "ground_state": {"method": "r²SCAN+U+rVV10", "program": "dft", "energy_above_hull_meV_per_atom": 125, "magnetic_order": "antiferromagnetic"}, "notes_on_the_results": {"notes": ["The remaining notes are on the crystal's structure and ground state.", "Its volume ends 6% smaller than in the measured structure from which it began.", "In rougher runs, whose k-points may differ, another magnetic order lies only 2.1 meV per Mn above the one that is given, and has a gap in r²SCAN+U+rVV10 that is about 0.3 eV narrower."]}, "run_times": {"this_property": ["HSE06 single point (42 atoms, 9 k-points, spin-polarised): 31 s on 16 vCPUs (AMD EPYC).", "HSE06 DFPT permittivity and Born charges with their ground state (42 atoms, 9 k-points, further k-points of its own for the field's response, spin-polarised): 7.4 min on 32 vCPUs (Intel Xeon).", "Together these used 4.1 vCPU-hours."]}}